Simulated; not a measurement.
{"formula": "MgH2", "space_group": "Pbca", "property": "band gap", "method": {"name": "HSE06, without phonons or spin–orbit coupling, but for the values that name the coupling", "program": "dft", "known_error": "In our tests on 150 semiconductors to which it gave 1 to 4 eV, HSE06 missed the measured gap by 0.3 eV on average, and was up to about 1 eV too narrow in ionic ones."}, "caution": "The crystal's structure or ground state is in some doubt; see the notes after the results.", "values": {"band_gap_eV": 2.95, "gap_type": "direct", "valence_top_at": "Γ", "conduction_bottom_at": "Γ", "least_direct_gap_eV": 2.95, "band_gap_with_spin_orbit_eV": 2.95}, "structure": {"cell": {"a": 4.743, "b": 9.294, "c": 4.87}, "sites": [["Mg", "8c", 0.2259, 0.117, 0.0305], ["H", "8c", 0.0129, 0.5255, 0.7578], ["H", "8c", 0.1605, 0.7041, 0.3782]], "relaxed_in": "r²SCAN", "starting_structure": "a calculated one from the Materials Project"}, "ground_state": {"method": "r²SCAN", "program": "dft", "energy_above_hull_meV_per_atom": 47, "band_gap_eV": 2.58, "magnetic_order": "none"}, "notes_on_the_results": {"notes": ["Spin–orbit coupling doesn't change the gap in r²SCAN on this structure, and so is taken not to change HSE06's.", "The remaining notes are on the crystal's structure and ground state.", "The crystal lies 47 meV per atom above another structure of this formula, a measured one (COD 4124639) in space group P4_2/mnm."]}, "run_times": {"this_property": ["HSE06 single point with band energies (24 atoms, 75 k-points, bands at 1 k-point): 44 s on 16 vCPUs (Intel Xeon).", "r²SCAN+SOC single point with band energies (24 atoms, 48 k-points, with a search for the band edges over many further k-points): 8 s on 16 vCPUs (AMD EPYC).", "Together these used 14 vCPU-minutes.", "Of these, the runs added for a study of the band edges with spin–orbit coupling (methods run: r²SCAN+SOC) used 2.1 vCPU-minutes.", "A calculation may also rest on runs that weren't added for it."]}}